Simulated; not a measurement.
{"material": "amorphous Zn₆₂Ga₃₈ oxide", "family": "amorphous oxide semiconductors", "design": {"base": "Zn", "second": "Ga", "second_percent": 38, "third": null, "third_percent": 0, "fourth": null, "fourth_percent": 0}, "nominal_atomic_percent": {"Ga": 17.35, "O": 54.34, "Zn": 28.31}, "method": "The learned potential PET-MAD-S 1.6 cooled 6 melts of about 102 atoms (starting temperature 2700 to 3200 K) at 59 to 71 K/ps, with its pressure corrected to DFT's, to 45% of their starting temperature, and then to 300 K in a few ps. r²SCAN+rVV10 then relaxed each glass's atoms and volume at 0 K. Springs kept the hot anions from pairing. So fast a quench leaves more disorder than a real glass has, and the composition may really crystallise or unmix. VASP then calculated the cells in r²SCAN+rVV10 at one k-point, without spin. A cell counts as relaxed if no force is over 0.15 eV/Å. A learned potential proposes how the ions follow a strain or a field, and directions in which it slides are pinned. That can leave one cell's modulus a fifth too high. The moduli are Voigt's averages, an upper bound. Neighbours are counted within 1.32 times the cation's usual distance to its three nearest anions, and their means are over the cations. The mean bond length averages each kind of bond's median. The formation energy is from the elements' crystals and molecules, whose runs had their own cutoff and k-meshes, with no correction. The electrons' responses are plain r²SCAN's. ε∞ is from our DFT code, by perturbation theory on a 3×3×3 mesh, with the cells as VASP had relaxed them. The ions' part of κ is VASP's, with Born charges from a finite field at one k-point. The spectrum is VASP's, of independent electrons on a 3×3×3 mesh, with the empty bands raised by HSE06's shift. Tauc's line is fitted where α is 30,000 to 200,000 per cm, and no gap is given where it ends well below the cells' lowest transitions. The index is at 633 nm, from our DFT code's ε∞, with that spectrum's dispersion.", "check_against_measurements": {"summary": "Against measurements on dense films and bulk glasses of oxides and oxynitrides, this method's mean error, and its root-mean-square error in a change, were: density 1% low and 5% (45 cases); Young's modulus 18% low and 21% (29 cases); index 1% high and 3% (34 cases); dielectric constant κ 3% low and 37% (76 cases); Tauc gap 13% low and 23% (31 cases, and 1 with no value). Over amorphous materials of all sorts, they were 1% high and 2% for 50 bond lengths, and 1% high and 13% for 53 coordination numbers. No formation energy or thermal conductivity was compared. Those cases had ε∞ from VASP's finite field at one k-point, so the index and κ with our DFT code's ε∞ haven't been compared with measurements.", "properties": {"density": {"bar": "met", "least_change_taken_as_resolved": "12%"}, "Young's modulus": {"bar": "missed, with an error in a change of 21% (23% among films), against a bar of 11% and 64% for predicting no change", "least_change_taken_as_resolved": "26%"}, "refractive index": {"bar": "missed, with an error in a change of 4.1% among films, against a bar of 3.5% and 19% for predicting no change", "least_change_taken_as_resolved": "7%"}, "dielectric constant κ": {"bar": "missed, with an error in a change of 37% (45% among films), against a bar of 15% and 90% for predicting no change", "least_change_taken_as_resolved": "57%"}, "mean bond length": {"bar": "missed, with an error in a change of 2.7% among films, against a bar of 2% and 22% for predicting no change", "least_change_taken_as_resolved": "4%"}, "mean coordination number": {"bar": "missed, with an error in a change of 13% (15% among films), against a bar of 10% and 69% for predicting no change", "least_change_taken_as_resolved": "17%"}}}, "density_g_per_cm3": {"mean": 5.366, "standard_error": 0.058, "cells": 6}, "youngs_modulus_gpa": {"mean": 94.126, "standard_error": 3.207, "cells": 6}, "refractive_index": {"mean": 2.007, "standard_error": 0.014, "cells": 4}, "static_dielectric_constant": {"mean": 12.531, "standard_error": 0.528, "cells": 4}, "mean_coordination": {"mean": 4.254, "standard_error": 0.03, "cells": 6}, "mean_bond_length_angstrom": {"mean": 1.943, "standard_error": 0.004, "cells": 6}, "formation_energy_ev_per_atom": {"mean": -1.737, "standard_error": 0.007, "cells": 6}, "reuss_lower_bound_on_youngs_modulus_gpa": 88.84, "neighbours": {"Ga": {"O": {"number": 4.368, "median_distance_angstrom": 1.876}}, "O": {"Ga": {"number": 1.395, "median_distance_angstrom": 1.876}, "Zn": {"number": 2.181, "median_distance_angstrom": 1.987}}, "Zn": {"O": {"number": 4.185, "median_distance_angstrom": 1.987}}}, "notes_on_the_results": {"remarks": ["HSE06's highest filled and lowest empty levels at Γ, which may be a defect's, lie 2.98, 2.84, 2.49, 2.55 eV apart in the cells. It puts the six levels on each side of the gap 1.29 eV further apart, on average, than r²SCAN does.", "No Tauc gap is given, since the fitted line ends below the cells' lowest transitions.", "The cells' own indices are 1.984, 1.987, 2.013, 2.043, and those cells' mean density is 5.316 g/cm³."]}, "run_times": ["r²SCAN response to a field in our DFT code, 4 runs (103 atoms): 27 to 28 s each on one H100."]}